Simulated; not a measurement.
{"formula": "Ba5Nb4O15", "space_group": "P-3m1", "property": "core-level binding energy in X-ray photoemission", "of": {"line": "Ba 3d5/2"}, "method": {"name": "HSE06 without the valence electrons' spin–orbit coupling, with a core electron taken out of one atom in a supercell of 72 atoms, and the valence electrons relaxed (ΔSCF)", "program": "dft", "known_error": "In our tests without moments, this calculation in HSE06 put 15 measured lines of elements past Ti too low by 0.4 to 2.8 eV, and in our runs it put the 3d lines of Ba and Cs about 5 eV below estimates that add r²SCAN's shift to the metal's measured line, so only differences between one element's crystals should be set against measurements."}, "notes": ["The hole leaves the supercell charged. The DFT code adds 0.43 eV for its periodic images, with the electrons' permittivity of 4.3 to 4.8 that it gives in r²SCAN.", "Counted from the valence band's top, an energy tells as much of that top as of the atom's charge, and a spectrum that is counted from the Fermi level would lie higher.", "The sites of Ba are numbered as the structure lists them, and a value without a site is the mean over its atoms.", "The energies are the calculation's own, with no measured line to set their scale. In the supercell, the DFT code's search for a lower state of the electrons was off. Satellites, vibrations and surfaces are left out.", "The remaining notes are on the crystal's structure and ground state.", "In a wide-gap oxide of Ti, V, Nb, Ta, Mo or W, the gap in r²SCAN is typically 0 to 15% below the measured edge of absorption, by our tests."], "structure": {"cell": {"a": 5.812, "c": 11.82}, "sites": [["Ba", "1a", 0, 0, 0], ["Ba", "2d", "1/3", "2/3", 0.2084], ["Ba", "2d", "1/3", "2/3", 0.5708], ["Nb", "2c", 0, 0, 0.3169], ["Nb", "2d", "1/3", "2/3", 0.8949], ["O", "3e", 0.5, 0, 0], ["O", "6i", 0.1634, 0.8366, 0.387], ["O", "6i", 0.1697, 0.8303, 0.8082]], "relaxed_in": "r²SCAN", "starting_structure": "a measured one from the Crystallography Open Database"}, "values": {"binding_energy_from_the_valence_band_top_eV": 772.82, "binding_energy_from_the_valence_band_top_by_site_eV": {"Ba1": 772.63, "Ba2": 772.54, "Ba3": 773.19}, "counted_from": "the valence band's top"}, "ground_state": {"method": "r²SCAN", "program": "dft", "energy_above_hull_meV_per_atom": 0, "magnetic_order": "none"}, "notes_on_the_results": {"notes": ["The same calculation in plain r²SCAN gives a mean of 776.44 eV. Part of that difference is the core's own, and alike in all of the element's crystals."]}, "run_times": {"this_property": ["HSE06 single point (24 atoms, 24 k-points): 30 s on 16 vCPUs (AMD EPYC).", "r²SCAN DFPT permittivity and Born charges with their ground state (24 atoms, 36 k-points, 36-point k-mesh for the density and further k-points of its own for the field's response): 17 s on 16 vCPUs (AMD EPYC).", "pydefect, image-charge correction: 2 s on 4 vCPUs (AMD EPYC).", "HSE06 ΔSCF core-level binding energy from a ground state and a spin-polarised core-hole run, 3 runs (72 atoms, 2×2×2 k-mesh): 15 to 16 min each on 32 vCPUs (AMD EPYC), summing to 47 min.", "r²SCAN single point (24 atoms, 24 k-points): 10 s on 4 vCPUs (AMD EPYC).", "r²SCAN ΔSCF core-level binding energy from a ground state and a spin-polarised core-hole run, 3 runs (72 atoms, 2×2×2 k-mesh): 49 to 56 s each on 16 vCPUs (AMD EPYC), summing to 2.6 min.", "Together these used 26 vCPU-hours."]}}